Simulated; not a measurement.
{"material": "amorphous Sn₆₀In₄₀ oxide", "family": "amorphous oxide semiconductors", "design": {"base": "In", "second": "Sn", "second_percent": 60, "third": null, "third_percent": 0, "fourth": null, "fourth_percent": 0}, "nominal_atomic_percent": {"In": 14.29, "O": 64.29, "Sn": 21.43}, "method": "One cell of this glass, which learned potentials quenched from the melt and DFT then relaxed. One cell's values scatter about the glass's. Springs kept the hot anions from pairing. So fast a quench leaves more disorder than a real glass has, and the composition may really crystallise or unmix. VASP then calculated the cells in r²SCAN+rVV10 at one k-point, without spin. A cell counts as relaxed if no force is over 0.15 eV/Å. A learned potential proposes how the ions follow a strain or a field, and directions in which it slides are pinned. That can leave one cell's modulus a fifth too high. The moduli are Voigt's averages, an upper bound. Neighbours are counted within 1.32 times the cation's usual distance to its three nearest anions, and their means are over the cations. The mean bond length averages each kind of bond's median. The formation energy is from the elements' crystals and molecules, whose runs had their own cutoff and k-meshes, with no correction. The electrons' responses are plain r²SCAN's. ε∞ is from our DFT code, by perturbation theory on a 3×3×3 mesh, with the cells as VASP had relaxed them. The ions' part of κ is VASP's, with Born charges from a finite field at one k-point. The spectrum is VASP's, of independent electrons on a 3×3×3 mesh, with the empty bands raised by HSE06's shift. Tauc's line is fitted where α is 30,000 to 200,000 per cm, and no gap is given where it ends well below the cells' lowest transitions. The index is at 633 nm, from our DFT code's ε∞, with that spectrum's dispersion.", "check_against_measurements": {"summary": "Against measurements on dense films and bulk glasses of oxides and oxynitrides, this method's mean error, and its root-mean-square error in a change, were: density 1% low and 5% (45 cases); Young's modulus 18% low and 21% (29 cases); index 1% high and 3% (34 cases); dielectric constant κ 3% low and 37% (76 cases); Tauc gap 13% low and 23% (31 cases, and 1 with no value). Over amorphous materials of all sorts, they were 1% high and 2% for 50 bond lengths, and 1% high and 13% for 53 coordination numbers. No formation energy or thermal conductivity was compared. Those cases had ε∞ from VASP's finite field at one k-point, so the index and κ with our DFT code's ε∞ haven't been compared with measurements.", "properties": {"density": {"bar": "met", "least_change_taken_as_resolved": "12%"}, "Young's modulus": {"bar": "missed, with an error in a change of 21% (23% among films), against a bar of 11% and 64% for predicting no change", "least_change_taken_as_resolved": "26%"}, "refractive index": {"bar": "missed, with an error in a change of 4.1% among films, against a bar of 3.5% and 19% for predicting no change", "least_change_taken_as_resolved": "7%"}, "dielectric constant κ": {"bar": "missed, with an error in a change of 37% (45% among films), against a bar of 15% and 90% for predicting no change", "least_change_taken_as_resolved": "57%"}, "mean bond length": {"bar": "missed, with an error in a change of 2.7% among films, against a bar of 2% and 22% for predicting no change", "least_change_taken_as_resolved": "4%"}, "mean coordination number": {"bar": "missed, with an error in a change of 13% (15% among films), against a bar of 10% and 69% for predicting no change", "least_change_taken_as_resolved": "17%"}}}, "atoms_in_the_cell": {"In": 14, "O": 63, "Sn": 21}, "density_g_per_cm3": 6.547, "youngs_modulus_gpa": 109.142, "mean_coordination": 5.771, "mean_bond_length_angstrom": 2.103, "formation_energy_ev_per_atom": -1.747, "static_dielectric_constant": 14.546, "refractive_index": 2.141, "tauc_gap_ev": 2.135, "bulk_modulus_gpa": 97.315, "shear_modulus_gpa": 41.559, "electronic_dielectric_constant": 4.329, "hse06_gap_between_levels_at_gamma_ev": 1.783, "failures": [], "structure_from_the_learned_potential": {"cubic_cell_side_angstrom": 10.906, "positions_angstrom": {"In": [[10.439, 9.572, 5.937], [0.439, 7.654, 9.402], [2.798, 8.144, 7.118], [5.377, 7.658, 9.953], [10.237, 3.074, 6.87], [2.556, 4.942, 8.221], [3.839, 1.592, 0.854], [3.256, 7.838, 1.971], [10.841, 10.323, 0.703], [8.302, 7.84, 0.168], [6.691, 10.731, 0.637], [4.948, 10.714, 3.7], [4.82, 2.992, 6.038], [10.067, 2.229, 3.065]], "O": [[2.41, 10.158, 7.898], [5.854, 1.365, 1.784], [3.938, 1.783, 7.675], [3.998, 4.811, 6.781], [10.433, 1.127, 10.435], [8.21, 2.709, 6.258], [10.019, 9.238, 3.859], [2.987, 4.749, 3.958], [8.755, 10.088, 1.193], [10.123, 3.171, 8.981], [3.973, 8.766, 0.24], [7.301, 5.675, 7.057], [10.347, 6.245, 8.212], [6.841, 9.978, 5.011], [0.414, 0.729, 2.327], [4.867, 0.239, 10.238], [3.618, 3.492, 1.524], [7.543, 6.662, 9.396], [4.53, 8.913, 8.466], [9.373, 7.71, 6.005], [7.509, 6.418, 4.419], [2.964, 2.212, 5.243], [6.447, 0.292, 7.47], [6.368, 6.839, 0.797], [1.062, 9.081, 2.091], [6.013, 1.742, 4.558], [4.722, 7.64, 6.182], [4.215, 10.57, 5.748], [0.015, 2.362, 4.986], [8.412, 3.617, 3.678], [0.881, 3.617, 2.787], [0.702, 8.269, 7.049], [6.294, 4.447, 2.029], [2.009, 3.779, 9.798], [0.995, 1.684, 7.525], [10.875, 6.266, 4.06], [9.642, 4.907, 6.027], [2.36, 6.903, 8.819], [1.156, 4.481, 6.552], [9.076, 0.006, 6.875], [5.047, 5.542, 9.534], [4.752, 6.836, 3.336], [2.289, 6.777, 5.625], [7.589, 3.969, 10.285], [3.345, 9.219, 3.505], [6.307, 9.642, 2.431], [1.294, 10.631, 5.257], [1.483, 6.619, 1.909], [8.606, 2.286, 1.448], [6.18, 3.157, 7.795], [3.328, 0.777, 2.701], [8.45, 0.776, 3.757], [9.386, 8.794, 9.046], [3.657, 5.959, 0.944], [8.415, 7.681, 2.361], [2.323, 0.895, 10.468], [5.05, 2.844, 10.402], [7.561, 0.984, 9.738], [1.226, 9.375, 10.228], [6.944, 9.232, 10.144], [7.21, 8.666, 7.5], [5.761, 4.48, 4.899], [10.296, 7.508, 0.499]], "Sn": [[6.631, 6.45, 2.72], [8.033, 10.19, 8.556], [7.625, 0.916, 5.645], [2.28, 4.843, 2.028], [6.967, 2.651, 2.774], [8.856, 2.46, 10.379], [10.646, 7.517, 2.58], [5.586, 9.362, 6.621], [5.018, 4.6, 0.467], [6.752, 4.828, 8.735], [8.194, 9.656, 3.183], [0.174, 6.42, 6.059], [5.533, 1.619, 8.883], [2.562, 0.718, 6.568], [8.591, 7.166, 7.729], [4.166, 6.01, 5.114], [3.116, 9.988, 9.774], [7.804, 4.676, 5.318], [1.024, 2.116, 9.462], [1.577, 3.571, 4.752], [1.785, 10.527, 3.31]]}}, "structure_relaxed_by_dft": {"cubic_cell_side_angstrom": 10.902, "positions_angstrom": {"In": [[10.442, 9.563, 5.941], [0.44, 7.638, 9.411], [2.804, 8.146, 7.128], [5.347, 7.655, 9.958], [10.236, 3.077, 6.868], [2.594, 4.933, 8.251], [3.832, 1.608, 0.848], [3.264, 7.826, 1.975], [10.838, 10.33, 0.699], [8.304, 7.834, 0.16], [6.672, 10.716, 0.631], [4.936, 10.708, 3.702], [4.817, 2.988, 6.023], [10.071, 2.241, 3.061]], "O": [[2.408, 10.168, 7.896], [5.859, 1.378, 1.756], [3.922, 1.794, 7.672], [4.013, 4.807, 6.783], [10.409, 1.128, 10.43], [8.215, 2.702, 6.249], [10.023, 9.226, 3.859], [2.983, 4.764, 3.944], [8.752, 10.075, 1.188], [10.095, 3.186, 8.986], [3.963, 8.78, 0.249], [7.294, 5.676, 7.043], [10.347, 6.235, 8.212], [6.853, 9.962, 5.014], [0.413, 0.735, 2.327], [4.856, 0.241, 10.224], [3.677, 3.493, 1.574], [7.564, 6.633, 9.401], [4.528, 8.908, 8.457], [9.377, 7.708, 6.011], [7.511, 6.422, 4.419], [2.954, 2.219, 5.23], [6.442, 0.287, 7.466], [6.355, 6.821, 0.787], [1.058, 9.074, 2.086], [6.012, 1.728, 4.548], [4.729, 7.641, 6.163], [4.216, 10.576, 5.753], [0.019, 2.373, 4.98], [8.42, 3.623, 3.676], [0.881, 3.62, 2.758], [0.71, 8.273, 7.064], [6.321, 4.448, 2.03], [1.986, 3.788, 9.843], [0.987, 1.69, 7.536], [10.888, 6.273, 4.072], [9.639, 4.907, 6.031], [2.367, 6.898, 8.829], [1.169, 4.478, 6.565], [9.075, 0.002, 6.883], [5.031, 5.542, 9.507], [4.753, 6.834, 3.33], [2.292, 6.773, 5.636], [7.522, 3.939, 10.284], [3.341, 9.212, 3.512], [6.304, 9.645, 2.434], [1.291, 10.633, 5.254], [1.495, 6.605, 1.92], [8.607, 2.307, 1.448], [6.187, 3.149, 7.778], [3.322, 0.768, 2.682], [8.456, 0.776, 3.756], [9.389, 8.798, 9.065], [3.667, 5.956, 0.911], [8.409, 7.675, 2.356], [2.305, 0.903, 10.472], [4.977, 2.864, 10.353], [7.553, 0.987, 9.736], [1.221, 9.368, 10.226], [6.928, 9.218, 10.136], [7.214, 8.659, 7.503], [5.762, 4.47, 4.88], [10.294, 7.445, 0.497]], "Sn": [[6.632, 6.451, 2.719], [8.027, 10.184, 8.559], [7.627, 0.91, 5.648], [2.298, 4.828, 1.999], [6.965, 2.647, 2.781], [8.836, 2.467, 10.381], [10.654, 7.505, 2.575], [5.588, 9.359, 6.617], [5.053, 4.604, 0.464], [6.738, 4.829, 8.717], [8.197, 9.653, 3.184], [0.185, 6.41, 6.073], [5.521, 1.622, 8.871], [2.554, 0.728, 6.563], [8.589, 7.156, 7.727], [4.166, 6.007, 5.111], [3.105, 9.994, 9.773], [7.803, 4.676, 5.312], [1.005, 2.123, 9.471], [1.573, 3.592, 4.743], [1.78, 10.522, 3.306]]}}, "run_times": ["melt and quench on the learned potential PET-MAD-S 1.6, 6 runs (98 atoms): 6,487 to 17,999 s each on 4 vCPUs (AMD EPYC).", "r²SCAN response to a field in our DFT code, 4 runs (98 atoms): 29 to 35 s each on one H100."]}